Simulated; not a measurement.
{"formula": "Ti2MnPt2CuGa2", "space_group": "P-4m2", "property": "magnetocrystalline anisotropy and orbital moments", "method": {"name": "r²SCAN with spin–orbit coupling, in the projected form, by second variation, summed by tetrahedra", "program": "dft", "known_error": "On 20 ferromagnetic metals in our tests, given their measured structures and orders, it had the measured easy direction for 16 and the anisotropy constant within a factor of two for 10, but another order can reverse its sign. r²SCAN has no unique form for spins that can tilt. On 60 random magnets with small cells, in the DFT code but with smearing, older PAW data and coarser k-meshes, the spin–orbit part in its multicollinear form, which we trust less, differed from the projected form's by a median of 21%, and had the other sign for 6. In the projected form, second variation came within 10% of self-consistent runs for 56 of the 58 of those that had both."}, "notes": ["In the calculated order, spins are opposed in all of the Mn–Mn pairs at 4.32 Å and in none at 6.11 Å. The real crystal's pattern can be another.", "With so heavy an element, second variation can be a third off a self-consistent result.", "The anisotropy is for 0 K, and includes the dipolar energy. We haven't tested the orbital moments against measurements.", "An element's sites are numbered as they come in the structure.", "The remaining notes are on the crystal's structure and ground state.", "r²SCAN can give a metal moments that are too large, or that the real one lacks, and can choose the wrong order."], "values": {"anisotropy_constant_MJ_per_m3": 1.32, "anisotropy_energy_meV_per_magnetic_atom": 0.96, "easy_axis": "c", "direction_is_clear_of_the_k_point_error": true, "orbital_moments_μB": {"spins along c": {"Mn": 0.037, "Pt2": -0.008}, "spins along a": {"Mn": 0.03, "Pt2": 0.006}}}, "structure": {"cell": {"a": 4.321, "c": 6.21}, "sites": [["Ti", "2g", 0, 0.5, 0.2549], ["Mn", "1a", 0, 0, 0], ["Pt", "1b", 0.5, 0.5, 0], ["Pt", "1d", 0, 0, 0.5], ["Cu", "1c", 0.5, 0.5, 0.5], ["Ga", "2g", 0, 0.5, 0.7466]], "relaxed_in": "r²SCAN", "starting_structure": "a calculated one from the Open Quantum Materials Database"}, "ground_state": {"method": "r²SCAN", "program": "dft", "energy_above_hull_meV_per_atom": 79, "magnetic_order": "antiferromagnetic"}, "notes_on_the_results": {"notes": ["Spin–orbit coupling is added to the collinear state by second variation. In r²SCAN the spin moments within atomic spheres are Mn ±3.54, Pt2 ±0.04 μB.", "The easy axis is c. Spins at right angles to it, along a, cost 0.96 meV per magnetic atom more, so K = 1.32 MJ/m³, to within about 0.08 from the k-points and how they are summed.", "In meV per magnetic atom, the energy along a less that along c is made of +0.87 from spin–orbit coupling in second variation with smearing, +0.07 from removing the smearing and +0.02 from the dipolar fields between the atoms (without a sample's shape). Half the change in each element's spin–orbit energy is Ti −0.01, Mn +0.12, Pt +0.78, Cu −0.01, Ga −0.01. That splits what two elements cause together equally between them, and would add up to the first part if second order were exact.", "Orbital moments are means over a site's atoms, projected on orthogonalised (Löwdin) atomic orbitals, in second variation, and positive where parallel to the atom's spin.", "The dipolar part is summed over the spin density of the run without spin–orbit coupling. It leaves out each atom's field on itself, taking an atom to be all the points that lie nearest to it.", "In its projected form, r²SCAN sees the spin density only along the direction that is being tested, so a tilt of the spins away from that direction has no exchange field.", "The finest k-mesh has 1,728 points. The directions' energies are summed on it by tetrahedra, which have no smearing but converge more slowly with the k-mesh. The density, the spin and orbital moments and the elements' shares have a Gaussian smearing of 0.1 eV. The PAW data and the cutoff, of 627 eV, are the defaults of the DFT code."]}, "run_times": {"this_property": ["r²SCAN single point (16 atoms, 216 k-points, spin-polarised): 2.2 min on 8 vCPUs (Intel Xeon).", "NumPy and SciPy, dipolar sum over the spin density: 8 s on 8 vCPUs (Intel Xeon).", "r²SCAN single point with force-theorem magnetic anisotropy, continued from the converged state (16 atoms, 216 k-points, 1,728-point k-mesh for the non-self-consistent bands, spin-polarised): 11 min on 8 vCPUs (Intel Xeon).", "Together these used 1.8 vCPU-hours."]}}